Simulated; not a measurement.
{"film": "Ir", "face": "Ir(100)", "precursor": "Ir(C2H4)2(acac)", "co_reactants": ["O3", "H2"], "abbreviations": {"Hacac": "acetylacetone (enol), C5H8O2", "acac": "acetylacetonate, C5H7O2"}, "about": "A calculated cycle of thermal atomic layer deposition (ALD), in growth on one face of the film itself, so it says nothing of nucleation on another material. Its values are calculated, and use a measurement only where they say so. The precursor and the process may never have been tried, and volatility wasn't calculated. * marks an adsorbed species, (g) a gas and (s) a solid. Formulas show which atoms are joined, and no multiple bonds.", "caveat": "In rev-vdW-DF2's tests of this slab with Cl, CO and an adatom, a finer k-mesh than the energies' moved an energy of adsorption by up to 0.009 eV (0.5%), a wider cell (where the site was the same) by 0.02 eV (0.9%), and more held layers by 0.06 eV (3.3%), where the percentages are of those energies' mean size. This face is as it was cut. A real clean Ir(100) takes on a denser, nearly hexagonal top layer, which many adsorbates undo, and which wasn't calculated.", "series": ["Thermal ALD on Ir(100) with O3 and then H2, in which the metal's precursor changes", "Thermal ALD on Ir(100) from Ir(C2H4)2(acac), in which the co-reactant changes", "Thermal ALD from Ir(C2H4)2(acac) and O3 and then H2, in which the film or its face changes"], "conditions": "Ir(C2H4)2(acac) at 10 Pa for 2 s, then O3 at 100 Pa for 10 s, then H2 at 100 Pa for 10 s, each followed by 5 s in vacuum.", "method": {"slab": "The slab was cut from the crystal at rev-vdW-DF2's lattice (a = 3.859 Å), and is 7.7 Å thick, with its lowest 60% of atoms held. In rev-vdW-DF2 its surface energy is 22% above that of the lowest face that was tried, (111).", "dft": "Plane-wave PAW DFT in our DFT code. Each adsorbed fragment and each step was calculated alone on a slab about 11 to 14 Å wide. Learned potentials proposed poses and paths, and rev-vdW-DF2 gave the structures and the adsorbates' harmonic vibrations. r²SCAN+rVV10, optB88-vdW and RPBE are single points on those. optB88-vdW is close kin to rev-vdW-DF2, so their agreement shows little. RPBE has no dispersion, and can leave a molecule unbound on those structures, which acts as a false barrier to its landing, so its kinetics means little for bulky precursors.", "network": "The steps were listed by rule: the loss of each ligand, the scissions of small fragments, chosen transfers of H and of ligands, and the ways to volatile products. A step outside that list may be faster. A metal complex or silane that any of our cycles doses is taken only in the pose in which it lands, even where a step makes it on the face. Some have a form that is lower by 0.2 to about 2 eV, so such a step can be far too slow. A larger ligand breaks down only by the one or two routes that a rough search with the learned potential PET-MAD found easiest, and takes H in one order. That choice matters: for one Ru precursor, adding other cycles' carbon fragments cut the growth 7 to 600 times, and the precursor's own deposition thousands of times.", "rates": "Harmonic transition-state theory, on the adsorbates' own modes less a saddle's lowest, with those under 50 cm⁻¹ raised to that, and ideal gases with their full entropy. There's no tunnelling, and equivalent paths count once. Diffusion and a molecule's landing in its adsorbed state are assumed to have no barrier. An atom joins or leaves a solid, with no barrier, as a bare adatom. On a flat face a lone one usually lies well above the solid, so the last ligand may leave more easily at a real step or island. A metal atom can also do so with one of the face's O, as at a kink, and in a further run with one halogen. Either can give etching, which may or may not be real. Where DFT's layers of a compound film's own elements, or of Al or Zn, gather into islands, atoms also pass straight between those and the solids, which can speed etching as well as growth, though a step's values are a lone adatom's. Other atoms first have to leave theirs.", "simulation": "Our own mean-field rate equations, with 15 sites a nm² and nothing fitted to measurements, ran from the clean face for up to 100 cycles. Residues can go on building up for thousands, so even a growth that isn't marked as still changing may later fall, or stop. By-products never return, one with a metal, Si or B but no C or H leaves no faster than its vapour pressure in that functional allows (where it isn't also a reactant, and the calculated solids and 100 Pa of O2 can make it up; RPBE's is often many powers of ten above the others', and can give false etching), and the face keeps its structure. In a cycle, residues stay on top and block the face, and a solid that their chemical potentials favour is only noted. The precursor was also run by itself, on the steps that all its cycles on this face share, and once more with its metal's carbides, nitrides, oxides and phosphides free to grow and one atomic layer of the film within reach. Any carbon of its own can also become graphite, with no barrier, in a third such run, and in no other. In those three its own O, and its N except on a nitride, are crowded as its other fragments are. No other solid has a surface of its own, so the model can miss the growth of an oxide that ends a real window. The cycles ended sooner only where they repeated exactly, or were very slow to integrate. Any others are marked as still changing if their deposit varied by over 5% plus 0.005 atoms a nm² in the last 30, unless they swing. A swing's mean can depend on the time steps. Bare foreign adatoms that are under 1e-20 a site name no solid, unless the face also holds islands of them, or bare carbon chains.", "crowding": "A fragment's binding weakens as in DFT's layers of it, or of one with the same two or more atoms other than H, and steeply beyond the densest, which a small cell can make too sharp for a large ligand. Any other, and NH3, is raised by the layer's spreading pressure times its van der Waals footprint, and if it's volatile by at most its binding. Any attraction in DFT's layers is left out, unless single atoms gather into islands. A gas with a calculated vapour pressure counts as volatile above 1e-4 Pa, a sharp switch that can itself start or stop the growth. Only this cycle's own layers lend their curves, so another cycle on this face may crowd the same fragment differently. A molecule that may lie on top of the layer takes almost no room, so one that evaporates slowly can pile up past a layer. A metal complex's saddle is raised as its reactants are, and any other by the mean of its two sides. There are no hydrogen bonds between unlike species, so NH3 and H2O are hindered too much. In 5678 of our rev-vdW-DF2 calculations of a fragment or a saddle in a layer of another, made after this rule was chosen, the mean rise was 0.52 eV, and 0.80 eV by this rule, whose mean error was 0.50 eV (77% of the rises' mean size). 40% of those layers were of O, CO, Cl or F, and 75% on pure metals. A full layer can jam, since a step's products need their whole size in it, which can give a false lack of growth. Growth can be very sensitive to those sizes: making one residue 7% smaller cut one cycle's a hundredfold, and giving fragments that differ only in H their own sizes, in place of one, moved some onsets by over 200 K, in several functionals alike. The model also assumes that H crowds only H, that bare metal atoms crowd only each other, that a co-reactant's own O, N, halogen, Si, B, Al or Zn species crowd only each other (but for O beside a halide or oxide precursor), and that all the rest crowd each other. In DFT's layers those groups do crowd each other. The assumption stands in for a real layer's defects and for reactions on top of it, so the groups' amounts can add up to more than a real face holds. One further run has a single group. Where a layer was calculated in two cells, and its lone fragment binds more strongly in the wider one than in the narrower, that gain is left out, as is any smaller repulsion."}, "checks_against_measurements": ["This model missed our pass mark against published processes (70% of each outcome right, and temperatures within 50 K, better than guessing their median and 75% in order). So did an earlier version, whose cases guided its changes. It ran at its own doses, on flat faces, and is fitted to no case, but wasn't built blind to any. Growth counted, self-limited or not, at any temperature that the paper tried, unless one foreign solid stayed favoured. The figures are rev-vdW-DF2's. Its new cases are too few for a pass. Of 6 processes that grew the metal, it grew it in 3, but all of those are just old cases with one more dose. In 6 that grew an oxide or a nitride, it grew no metal, but nothing else either. For 7 precursors, its temperatures of decomposition were a mean 219 K from the published ones (42% of the absolute temperature; +162 K with its sign), or 120 K (23%; +40 K) if their carbon can become graphite, against 85 K for guessing their median. Many of the published ones are only upper bounds, and one is disputed. On the old cases, which are no test of the changes, it grew the metal in 19 of the 24 that did (RPBE in 4, and rev-vdW-DF2 in 2 if every adsorbate crowds every other), and wrongly in 3 of the 11 that didn't. It was off by 78 K (16%; +58 K) in 18 lowest reported temperatures of growth, against 47 K for guessing, and by 267 K (50%; +255 K) in 8 of decomposition, or 126 K (24%; +37 K) with graphite, against 86 K. Temperatures outside 50 to 650 °C count as those ends, and without graphite 9 of the 15 precursors didn't decompose below 650 °C. Most of the processes that grew the metal burn the ligands of Ru, Rh or Ir, and none confirms the model's growth from a chloride, or of a silicide or an aluminide.", "The model also missed our pass mark on published processes for Co, Cu, Ni, Pt, W and four nitrides, with no silicide or aluminide among them. They were listed beforehand, but the model was then changed after runs on closely related cycles, and a few weren't calculated. In rev-vdW-DF2 it grew the metal in 13 of 15 that did (7 if every adsorbate crowds every other, and 4 in RPBE), though two of those were only a Cu precursor's own decomposition. The count stayed at 13 until more of nitrogen's steps were added, which made it 14, but that came after these results had been seen, so the gain is no test. It grew the metal in just 2 of 12 more that had been set aside as poorer tests. It grew a conducting nitride in 2 of 10 that did, and only from 450 °C. Of 28 that gave an oxide, another nitride or nothing, it wrongly grew the conductor in 11 (4 with that crowding), and nothing in 14. With O₂ or O₃ as the only co-reactant, all 12 processes of Co, Cu, Ni and W really gave oxides, but it gave the metal in 7. It was off by a mean 122 K (23% of the absolute temperature; +89 K with its sign) in 11 lowest reported temperatures of growth, most of all on the nitrides, against 79 K for guessing their median. In 11 temperatures of decomposition, many only bounds and none on Cu or Ni, it was off by 264 K (51%; +264 K), or 135 K (26%; +84 K) with graphite, against 66 K. Those figures count as 650 °C the 2 that didn't grow below that, and the 7 that didn't decompose (1 with graphite).", "Against the tabulated enthalpies of 26 whole reactions of 12 precursors (halides, carbonyls and RuO₄), for each molecule of precursor, the mean absolute error was 1.57 eV (47% of the mean size) in rev-vdW-DF2, 1.59 (47%) in r²SCAN+rVV10, 1.94 (57%) in optB88-vdW and 1.76 (52%) in RPBE. Every one was too far uphill in every method, so the methods' spread doesn't show this error. VASP repeated three of them in all but RPBE, and was a further 0.05 to 0.36 eV uphill (2% to 13% of the error). In rev-vdW-DF2, 93 differences between them of over 0.3 eV (5.1 on average) were 15% off, and 95% had the right sign. So rev-vdW-DF2 missed our pass mark (0.5 eV and 15%). For 3 that burn two precursors' ligands, the mean absolute error was 5.53 eV (8.9% of the mean size) in rev-vdW-DF2, 4.46 (7.1%) in r²SCAN+rVV10, 5.67 (9.1%) in optB88-vdW and 4.88 (7.8%) in RPBE. So rev-vdW-DF2 missed our pass mark (the same).", "Against 15 barriers of small molecules on Ru, Rh, Ir and NiAl, derived from measurements (three are those of functionals that match molecular beams, one of them RPBE), the mean absolute error was 0.41 eV (46% of the mean size) in rev-vdW-DF2, 0.50 (55%) in r²SCAN+rVV10, 0.35 (39%) in optB88-vdW and 0.16 (18%) in RPBE. On average rev-vdW-DF2 put the 7 from the gas 0.56 eV (77%) too low, the 5 splittings on the surface 0.29 eV (31%) too low and the 3 recombinations 0.28 eV (22%) too high. In rev-vdW-DF2, 29 differences between them of over 0.2 eV (0.87 on average) were 58% off, and 86% had the right sign. So rev-vdW-DF2 missed our pass mark (0.2 eV and 25%, with differences under 50% off and 85% right in sign). RPBE met it. Trends between faces are barely tested. No measured case had a halogen, a precursor or a large ligand, or was on Mo or a silicide.", "Against 9 binding energies of H, O and small molecules on Ru, Rh and Ir, derived from measurements, the mean absolute error was 0.33 eV (29% of the mean size) in rev-vdW-DF2, 0.49 (43%) in r²SCAN+rVV10, 0.33 (29%) in optB88-vdW and 0.29 (25%) in RPBE. In rev-vdW-DF2, all of them were too strong. RPBE's error is mostly that of NH₃ and two alkanes, which it binds too weakly or not at all. In rev-vdW-DF2, 7 differences between them of over 0.2 eV (0.61 on average) were 25% off, and 100% had the right sign. So rev-vdW-DF2 missed our pass mark (0.2 eV and 25%, with differences under 50% off and 85% right in sign). Trends between faces are barely tested. No measured case had a halogen, a precursor or a large ligand, or was on Mo or a compound."], "this_network": {"fragments": 94, "steps": {"with a saddle": 161, "with no saddle on their lowest proposed path": 5, "with an estimated top": 2, "dropped, since a fragment of theirs falls apart by itself": 2, "left out for want of a value": 1}, "layers": 12, "left_out": ["C2H5* → CH3* + CH2*"]}, "how_steps_are_given": "Each functional's list is the reaction energy and the barrier (electronic, in eV), and log10 of the rate constant per second at 200, 300 and 400 °C. All are for the bare face, and count from reactants that lie apart, so crowding changes them. A rate is the constant times each reactant's coverage, and a landing's is for one site at its dose's pressure. The bonds and the prefactor are rev-vdW-DF2's, and the prefactor goes with the electronic barrier at 300 °C. The lists of fastest steps rank only scissions, chosen transfers and desorption, and not additions or most other reverse steps, which may be faster.", "cycle": {"simulation": "rev-vdW-DF2's at 225 °C", "outcome": "self-limited growth", "its last cycle's balance for each Ir atom, to two figures, without traces but with side reactions, which an endless supply of gas can make huge": "Ir(C2H4)2(acac)(g) + 1.1e+07 O3(g) + 3 H2(g) → Ir(s) + 0.21 C2H4(g) + 7.5 CO2(g) + 1.1 CO(g) + 1.7e+07 O2(g) + 10 H2O(g)", "route": "One closed route along that cycle's net flows, for one unit of Ir. Others run beside it, so its net reaction needn't be the balance. On balance this route takes up no H2.", "net": {"reaction": "Ir(C2H4)2(acac)(g) + 47/2 O3(g) → Ir(s) + 9 CO2(g) + 47/2 O2(g) + 15/2 H2O(g)", "electronic energy, and free energy at 200, 300 and 400 °C with each gas at 1 bar, in eV": {"rev-vdW-DF2": [-80.51, -90.79, -93.01, -95.17], "r²SCAN+rVV10": [-91.49, -101.78, -104.0, -106.16], "optB88-vdW": [-81.49, -91.78, -94.0, -96.16], "RPBE": [-83.76, -94.05, -96.27, -98.43]}, "agreement": "The functionals agree on the sign at 300 °C, where they differ by up to 10.99 eV, or 11% of its mean size.", "by_other_methods": {"about": "Enthalpy at 298 K, partly from measurement. The gases and the solid's free atoms are in each method, in Gaussians, with rev-vdW-DF2's vibrations. The atoms condense by their elements' measured enthalpies of sublimation (CRC Handbook, 2000), and a compound forms from its elements in rev-vdW-DF2. It has no spin–orbit coupling, whose lowering of a heavy atom would put deposition further downhill. No rate or simulation uses it. Against the tabulated enthalpies of 12 reductions of gaseous halides and oxides by H₂, the mean absolute error was 0.46 eV (20% of the mean size) in ωB97M-V, 0.55 (23%) in ωB97M(2) and 0.35 (15%) in CCSD(T). So ωB97M-V missed our pass mark (0.5 eV and 15%). On the 26 reactions by which the slabs' methods were checked, the mean absolute error was 0.72 eV (21% of the mean size) in ωB97M-V, 0.85 (25%) in ωB97M(2) and 0.32 (9.4%) in CCSD(T). On the 3 that burn ligands, the mean absolute error was 1.68 eV (2.7% of the mean size) in ωB97M-V, 1.68 (2.7%) in ωB97M(2) and 0.32 (2.1%) in CCSD(T) (on the 1 that gave a value). No scored case had Rh or Ir.", "enthalpy_at_25_°C_eV": {"CCSD(T)": -89.33, "ωB97M-V": -96.36, "ωB97M(2)": -95.0}}}, "doses": [{"dose": "Ir(C2H4)2(acac)", "sum": "Ir(C2H4)2(acac)(g) → Ir(s) + 2/3 CO2(g) + 1/3 CHCCH* + 2/3 CCO* + 6 H2(g) + 7/3 CHC* + 4/3 C*", "steps": [{"step": "Ir(C2H4)2(acac)(g) → Ir(C2H4)2(acac)*", "rev-vdW-DF2": [-3.59, 0.0, 3.6, 3.6, 3.6], "r²SCAN+rVV10": [-4.29, 0.0, 3.6, 3.6, 3.6], "optB88-vdW": [-3.46, 0.0, 3.6, 3.6, 3.6], "RPBE": [-0.67, 0.0, 3.6, 2.8, 1.9]}, {"step": "Ir(C2H4)2(acac)* → Ir(C2H4)(acac)* + C2H4*", "times": "1/3", "rev-vdW-DF2": [-1.24, 0.16, 11.7, 12.0, 12.2], "r²SCAN+rVV10": [-1.31, 0.19, 11.3, 11.7, 12.0], "optB88-vdW": [-1.21, 0.15, 11.8, 12.1, 12.3], "RPBE": [-1.39, 0.16, 11.7, 12.0, 12.2], "bonds_at_the_saddle": "Ir–C 2.31 Å", "log10_prefactor": 13.4}, {"step": "Ir(C2H4)2(acac)* → Ir(CH2CH)(C2H4)(acac)* + H*, with no saddle by assumption", "times": "2/3", "note": "Many starts of Ir(C2H4)2(acac)* fell apart as they relaxed on the learned potential PET-MAD, so the simulation lets it split and rejoin with no saddle, beside any path that has one. DFT didn't test that.", "reaction_energy_eV": {"rev-vdW-DF2": -1.26, "r²SCAN+rVV10": -1.39, "optB88-vdW": -1.16, "RPBE": -1.19}}, {"step": "Ir(CH2CH)(C2H4)(acac)* → Ir(CH2CH)(acac)* + C2H4*", "times": "2/3", "note": "Its top is the highest of several saddles.", "rev-vdW-DF2": [-0.13, 6.9, 7.9, 8.7], "r²SCAN+rVV10": [-0.19, 0.64, 6.2, 7.4, 8.2], "optB88-vdW": [-0.1, 0.53, 7.3, 8.3, 9.0], "RPBE": [-0.11, 0.64, 6.1, 7.3, 8.1], "bonds_at_the_saddle": "Ir–C 2.13 Å", "log10_prefactor": 13.0}, {"step": "Ir(C2H4)(acac)* → Ir(C2H4)* + acac*", "times": "1/3", "rev-vdW-DF2": [-0.17, 0.25, 10.1, 10.5, 10.9], "r²SCAN+rVV10": [-0.13, 0.28, 9.8, 10.3, 10.7], "optB88-vdW": [-0.18, 0.24, 10.2, 10.7, 11.0], "RPBE": [-0.33, 0.2, 10.7, 11.0, 11.3], "bonds_at_the_saddle": "Ir–O 2.64 Å", "log10_prefactor": 12.8}, {"step": "Ir(CH2CH)(acac)* → Ir(acac)* + CH2CH*", "times": "2/3", "rev-vdW-DF2": [-0.27, 0.72, 7.0, 8.3, 9.2], "r²SCAN+rVV10": [-0.29, 0.78, 6.4, 7.8, 8.8], "optB88-vdW": [-0.19, 7.3, 8.6, 9.4], "RPBE": [-0.1, 0.55, 8.9, 9.8, 10.5], "bonds_at_the_saddle": "Ir–C 2.45 Å", "log10_prefactor": 14.7}, {"step": "Ir(acac)* → Ir(CH3C(O)CHC(CH2)O)* + H*", "times": "2/3", "rev-vdW-DF2": [-0.5, 0.59, 7.9, 8.8, 9.4], "r²SCAN+rVV10": [-0.65, 8.1, 9.0, 9.5], "optB88-vdW": [-0.48, 0.68, 7.0, 8.0, 8.7], "RPBE": [-0.4, 0.7, 6.7, 7.8, 8.6], "bonds_at_the_saddle": "C–H 1.44 Å", "log10_prefactor": 14.0}, {"step": "Ir(CH3C(O)CHC(CH2)O)* → Ir* + CH3C(O)CHC(CH2)O*", "times": "2/3", "rev-vdW-DF2": [0.03, 0.71, 5.3, 6.6, 7.5], "r²SCAN+rVV10": [0.0, 0.73, 5.0, 6.3, 7.3], "optB88-vdW": [0.08, 5.4, 6.7, 7.6], "RPBE": [0.24, 0.73, 5.0, 6.3, 7.3], "bonds_at_the_saddle": "Ir–O 3.24 Å", "log10_prefactor": 12.8}, {"step": "CH3C(O)CHC(CH2)O* → CH2C(O)CHC(CH2)O* + H*", "times": "2/3", "rev-vdW-DF2": [-0.48, 0.58, 8.0, 8.9, 9.6], "r²SCAN+rVV10": [-0.62, 0.52, 8.6, 9.4, 10.0], "optB88-vdW": [-0.43, 0.65, 7.3, 8.4, 9.1], "RPBE": [-0.36, 0.66, 7.2, 8.2, 9.0], "bonds_at_the_saddle": "C–H 1.30 Å", "log10_prefactor": 14.1}, {"step": "CH2C(O)CHC(CH2)O* → CH2C(O)CHC(CH)O* + H*", "times": "2/3", "rev-vdW-DF2": [-0.07, 0.61, 7.9, 8.8, 9.5], "r²SCAN+rVV10": [-0.11, 0.63, 7.7, 8.7, 9.4], "optB88-vdW": [0.02, 0.7, 6.9, 8.0, 8.8], "RPBE": [-0.08, 0.6, 8.0, 8.9, 9.5], "bonds_at_the_saddle": "C–H 1.48 Å", "log10_prefactor": 14.2}, {"step": "acac* → CH3C(CH)O* + CH3CO*", "times": "1/3", "rev-vdW-DF2": [-0.74, 0.41, 9.0, 9.8, 10.3], "r²SCAN+rVV10": [-0.91, 0.4, 9.1, 9.8, 10.4], "optB88-vdW": [-0.71, 0.41, 9.0, 9.7, 10.3], "RPBE": [-0.7, 0.35, 9.7, 10.3, 10.8], "bonds_at_the_saddle": "C–C 1.95 Å", "log10_prefactor": 13.4}, {"step": "CH2C(O)CHC(CH)O* → CHC(O)CHC(CH)O* + H*", "times": "2/3", "rev-vdW-DF2": [-0.12, 0.56, 8.4, 9.2, 9.8], "r²SCAN+rVV10": [-0.15, 0.59, 8.1, 9.0, 9.6], "optB88-vdW": [-0.04, 0.66, 7.4, 8.4, 9.1], "RPBE": [-0.14, 0.55, 8.6, 9.4, 9.9], "bonds_at_the_saddle": "C–H 1.48 Å", "log10_prefactor": 14.2}, {"step": "CHC(O)CHC(CH)O* → CHC(O)CC(CH)O* + H*", "times": "2/3", "note": "Its lowest proposed path had no saddle. Any further barrier is the height of a pose on that path over the lowest one.", "rev-vdW-DF2": [-0.39, 9.4, 10.3, 10.9], "r²SCAN+rVV10": [-0.35, 0.65, 8.4, 9.5, 10.3], "optB88-vdW": [-0.41, 0.55, 9.5, 10.4, 11.0], "RPBE": [-0.75, 0.19, 13.0, 13.1, 13.1], "log10_prefactor": 15.2}, {"step": "CHC(O)CC(CH)O* → CHC(O)CCO* + CH*", "times": "2/3", "rev-vdW-DF2": [-0.16, 0.84, 5.0, 6.5, 7.6], "r²SCAN+rVV10": [-0.24, 0.83, 5.1, 6.6, 7.6], "optB88-vdW": [-0.07, 0.82, 5.2, 6.7, 7.7], "RPBE": [-0.16, 0.84, 4.9, 6.5, 7.5], "bonds_at_the_saddle": "C–C 2.19 Å", "log10_prefactor": 13.9}, {"step": "CHC(O)CCO* → CHC(C)O* + CO*", "times": "2/3", "rev-vdW-DF2": [-0.79, 0.41, 9.1, 9.9, 10.4], "r²SCAN+rVV10": [-0.94, 0.37, 9.5, 10.2, 10.7], "optB88-vdW": [-0.84, 0.41, 9.2, 9.9, 10.4], "RPBE": [-0.95, 0.41, 9.1, 9.8, 10.4], "bonds_at_the_saddle": "C–C 1.88 Å", "log10_prefactor": 13.5}, {"step": "CH3C(CH)O* → CH3CCH* + O*", "times": "1/3", "rev-vdW-DF2": [-0.37, 0.93, 3.8, 5.5, 6.6], "r²SCAN+rVV10": [-0.31, 1.01, 2.9, 4.7, 6.0], "optB88-vdW": [-0.35, 0.95, 3.6, 5.3, 6.4], "RPBE": [-0.37, 0.98, 3.3, 5.0, 6.2], "bonds_at_the_saddle": "C–O 1.92 Å", "log10_prefactor": 13.6}, {"step": "CHC(C)O* → CCO* + CH*", "times": "2/3", "rev-vdW-DF2": [-1.02, 0.78, 5.9, 7.3, 8.3], "r²SCAN+rVV10": [-1.13, 0.82, 5.5, 7.0, 8.0], "optB88-vdW": [-0.9, 0.75, 6.2, 7.6, 8.5], "RPBE": [-0.99, 0.79, 5.8, 7.2, 8.2], "bonds_at_the_saddle": "C–C 2.17 Å", "log10_prefactor": 14.2}, {"step": "Ir(C2H4)* → Ir* + C2H4*", "times": "1/3", "rev-vdW-DF2": [0.26, 5.0, 6.3, 7.2], "r²SCAN+rVV10": [0.28, 0.68, 5.1, 6.4, 7.2], "optB88-vdW": [0.24, 5.1, 6.3, 7.2], "RPBE": [0.52, 1.0, 1.7, 3.6, 4.8], "bonds_at_the_saddle": "Ir–C 3.28 Å", "log10_prefactor": 12.4}, {"step": "CH3CCH* → CH2CCH* + H*", "times": "1/3", "rev-vdW-DF2": [-0.16, 0.63, 7.1, 8.1, 8.8], "r²SCAN+rVV10": [-0.28, 7.8, 8.7, 9.3], "optB88-vdW": [-0.09, 0.72, 6.2, 7.4, 8.2], "RPBE": [0.02, 0.78, 5.5, 6.8, 7.7], "bonds_at_the_saddle": "C–H 1.45 Å", "log10_prefactor": 13.7}, {"step": "CH2CCH* → CHCCH* + H*", "times": "1/3", "rev-vdW-DF2": [0.34, 1.22, 1.9, 3.9, 5.3], "r²SCAN+rVV10": [0.24, 1.21, 2.0, 4.0, 5.4], "optB88-vdW": [0.42, 1.32, 0.8, 3.0, 4.5], "RPBE": [0.43, 1.31, 1.0, 3.1, 4.7], "bonds_at_the_saddle": "C–H 1.34 Å", "log10_prefactor": 14.6}, {"step": "CH3CO* → CH3C* + O*", "times": "1/3", "rev-vdW-DF2": [-0.1, 0.56, 7.4, 8.4, 9.1], "r²SCAN+rVV10": [-0.14, 0.6, 7.0, 8.0, 8.8], "optB88-vdW": [-0.07, 0.53, 7.7, 8.7, 9.4], "RPBE": [-0.12, 0.56, 7.5, 8.5, 9.2], "bonds_at_the_saddle": "C–O 1.99 Å", "log10_prefactor": 13.3}, {"step": "C2H4* → CH2CH* + H*", "times": "4/3", "rev-vdW-DF2": [-0.41, 0.29, 11.2, 11.4, 11.5], "r²SCAN+rVV10": [0.18, 12.3, 12.3, 12.3], "optB88-vdW": [-0.24, 0.45, 9.4, 10.0, 10.3], "RPBE": [-0.2, 0.47, 9.2, 9.8, 10.2], "bonds_at_the_saddle": "C–H 1.47 Å", "log10_prefactor": 13.9}, {"step": "CH2CH* → C2H2* + H*", "times": "2", "rev-vdW-DF2": [-0.76, 0.27, 10.6, 11.0, 11.4], "r²SCAN+rVV10": [-0.83, 0.22, 11.0, 11.4, 11.7], "optB88-vdW": [-0.77, 0.27, 10.5, 11.0, 11.3], "RPBE": [-0.74, 0.26, 10.6, 11.1, 11.4], "bonds_at_the_saddle": "C–H 1.44 Å", "log10_prefactor": 13.4}, {"step": "C2H2* → CHC* + H*", "times": "2", "rev-vdW-DF2": [0.21, 0.94, 4.5, 6.1, 7.2], "r²SCAN+rVV10": [0.11, 0.92, 4.7, 6.2, 7.3], "optB88-vdW": [0.27, 1.0, 3.9, 5.6, 6.8], "RPBE": [0.26, 0.98, 4.1, 5.7, 6.9], "bonds_at_the_saddle": "C–H 1.47 Å", "log10_prefactor": 14.3}, {"step": "CH3C* → CH2C* + H*", "times": "1/3", "rev-vdW-DF2": [0.09, 0.8, 4.9, 6.2, 7.1], "r²SCAN+rVV10": [0.0, 0.78, 5.2, 6.5, 7.3], "optB88-vdW": [0.16, 0.87, 4.2, 5.6, 6.7], "RPBE": [0.24, 0.92, 3.7, 5.2, 6.2], "bonds_at_the_saddle": "C–H 1.53 Å", "log10_prefactor": 13.3}, {"step": "CH2C* → CHC* + H*", "times": "1/3", "rev-vdW-DF2": [-0.34, 0.41, 9.7, 10.2, 10.6], "r²SCAN+rVV10": [-0.43, 0.37, 10.1, 10.6, 10.9], "optB88-vdW": [-0.3, 0.44, 9.3, 9.9, 10.4], "RPBE": [-0.23, 0.5, 8.7, 9.5, 10.0], "bonds_at_the_saddle": "C–H 1.44 Å", "log10_prefactor": 13.8}, {"step": "CO* + O* → CO2*", "times": "2/3", "rev-vdW-DF2": [0.86, 0.95, 2.3, 4.0, 5.2], "r²SCAN+rVV10": [0.84, 1.04, 1.4, 3.3, 4.6], "optB88-vdW": [0.95, 1.0, 1.4, 3.2, 4.5], "RPBE": [1.14, 1.14, -0.6, 1.6, 3.1], "bonds_at_the_saddle": "C–O 1.71 Å", "log10_prefactor": 12.4}, {"step": "CO2* → CO2(g)", "times": "2/3", "rev-vdW-DF2": [0.3, 0.3, 13.0, 13.1, 13.1], "r²SCAN+rVV10": [0.59, 0.59, 10.5, 11.6, 12.3], "optB88-vdW": [0.24, 0.24, 13.0, 13.1, 13.1], "RPBE": [-0.64, 0.0, 13.0, 13.1, 13.1], "log10_prefactor": 15.7}, {"step": "CH* → C* + H*", "times": "4/3", "rev-vdW-DF2": [0.09, 1.03, 3.5, 5.2, 6.5], "r²SCAN+rVV10": [0.01, 1.06, 3.3, 5.0, 6.3], "optB88-vdW": [0.13, 1.09, 2.9, 4.8, 6.1], "RPBE": [0.14, 1.08, 3.0, 4.8, 6.1], "bonds_at_the_saddle": "C–H 1.46 Å", "log10_prefactor": 14.3}, {"step": "2 H* → H2*, with no saddle by assumption", "times": "6", "note": "Many starts of H2* fell apart as they relaxed on the learned potential PET-MAD, so the simulation lets it split and rejoin with no saddle, beside any path that has one. DFT didn't test that.", "reaction_energy_eV": {"rev-vdW-DF2": 1.24, "r²SCAN+rVV10": 1.51, "optB88-vdW": 1.13, "RPBE": 1.04}}, {"step": "H2* → H2(g)", "times": "6", "rev-vdW-DF2": [0.05, 0.05, 11.7, 11.6, 11.6], "r²SCAN+rVV10": [0.07, 0.07, 11.5, 11.5, 11.4], "optB88-vdW": [0.06, 0.06, 11.5, 11.5, 11.5], "RPBE": [-0.03, 0.0, 12.6, 12.3, 12.2], "log10_prefactor": 12.1}, {"step": "Ir* → Ir(s)", "reaction_energy_eV": {"rev-vdW-DF2": -0.85, "r²SCAN+rVV10": -0.91, "optB88-vdW": -0.74, "RPBE": -0.7}}]}, {"dose": "O3", "sum": "47/2 O3(g) + 1/3 CHCCH* + 2/3 CCO* + 7/3 CHC* + 4/3 C* → 25/3 CO2(g) + 47/2 O2(g) + 3/2 H2O(g) + 6 O*", "steps": [{"step": "O3(g) → O2* + O*", "times": "47/2", "note": "No minimum was found for O3*, whose pieces stand for it.", "rev-vdW-DF2": [-5.43, 0.0, 5.1, 5.0, 5.0], "r²SCAN+rVV10": [-5.93, 0.0, 5.1, 5.0, 5.0], "optB88-vdW": [-5.52, 0.0, 5.1, 5.0, 5.0], "RPBE": [-4.49, 0.0, 5.1, 5.0, 5.0]}, {"step": "CHCCH* → CHC* + CH*", "times": "1/3", "rev-vdW-DF2": [-0.79, 0.97, 3.1, 4.8, 6.1], "r²SCAN+rVV10": [-0.91, 1.0, 2.8, 4.5, 5.8], "optB88-vdW": [-0.72, 1.04, 2.4, 4.2, 5.5], "RPBE": [-0.77, 1.0, 2.7, 4.5, 5.8], "bonds_at_the_saddle": "C–C 1.75 Å", "log10_prefactor": 13.3}, {"step": "CCO* → CO* + C*", "times": "2/3", "rev-vdW-DF2": [-0.96, 0.61, 6.7, 7.8, 8.5], "r²SCAN+rVV10": [-1.12, 0.61, 6.7, 7.8, 8.5], "optB88-vdW": [-0.95, 0.65, 6.3, 7.4, 8.2], "RPBE": [-1.0, 0.6, 6.8, 7.8, 8.5], "bonds_at_the_saddle": "C–C 1.79 Å", "log10_prefactor": 13.1}, {"step": "O2* → O2(g)", "times": "47/2", "rev-vdW-DF2": [2.0, 2.0, -4.0, -0.4, 2.1], "r²SCAN+rVV10": [1.94, 1.94, -3.5, 0.0, 2.5], "optB88-vdW": [2.02, 2.02, -4.3, -0.6, 1.9], "RPBE": [1.32, 1.32, 3.2, 5.5, 7.1], "log10_prefactor": 17.1}, {"step": "CHC* + O* → CHCO*", "times": "8/3", "rev-vdW-DF2": [0.01, 1.58, -3.9, -1.0, 1.1], "r²SCAN+rVV10": [0.12, 1.69, -5.1, -1.9, 0.3], "optB88-vdW": [-0.01, 1.53, -3.4, -0.5, 1.5], "RPBE": [-0.21, 1.57, -3.9, -0.9, 1.1], "bonds_at_the_saddle": "C–O 1.89 Å", "log10_prefactor": 12.9}, {"step": "CHCO* + O* → CHC(O)O*", "times": "8/3", "note": "Its lowest proposed path had no saddle. Any further barrier is the height of a pose on that path over the lowest one.", "rev-vdW-DF2": [-0.08, 0.49, 8.3, 9.3, 10.1], "r²SCAN+rVV10": [-0.13, 0.49, 8.3, 9.3, 10.1], "optB88-vdW": [-0.1, 0.43, 8.9, 9.8, 10.5], "RPBE": [-0.11, 0.45, 8.7, 9.7, 10.4], "log10_prefactor": 13.6}, {"step": "CHC(O)O* + O* → CC(O)O* + OH*", "times": "8/3", "rev-vdW-DF2": [0.2, 0.73, 6.4, 7.6, 8.4], "r²SCAN+rVV10": [0.21, 0.77, 6.0, 7.2, 8.0], "optB88-vdW": [0.29, 0.79, 5.8, 7.0, 7.9], "RPBE": [0.06, 0.81, 5.5, 6.8, 7.7], "bonds_at_the_saddle": "C–H 1.38 Å, H–O 1.26 Å", "log10_prefactor": 14.0}, {"step": "CC(O)O* → CO2* + C*", "times": "8/3", "rev-vdW-DF2": [-0.49, 0.61, 7.7, 8.8, 9.6], "r²SCAN+rVV10": [-0.72, 0.63, 7.5, 8.6, 9.4], "optB88-vdW": [-0.42, 0.59, 7.9, 8.9, 9.7], "RPBE": [-0.15, 0.55, 8.3, 9.3, 10.0], "bonds_at_the_saddle": "C–C 2.05 Å", "log10_prefactor": 14.1}, {"step": "CO2* → CO2(g)", "times": "25/3", "values": "as above"}, {"step": "CH* + O* → HCO*", "times": "1/3", "rev-vdW-DF2": [0.26, 0.91, 2.9, 4.6, 5.8], "r²SCAN+rVV10": [0.32, 1.0, 1.9, 3.8, 5.1], "optB88-vdW": [0.23, 0.84, 3.7, 5.2, 6.3], "RPBE": [0.28, 0.93, 2.7, 4.4, 5.7], "bonds_at_the_saddle": "C–O 1.99 Å", "log10_prefactor": 12.6}, {"step": "HCO* → CO* + H*", "times": "1/3", "rev-vdW-DF2": [-0.87, 0.71, 7.1, 8.4, 9.3], "r²SCAN+rVV10": [-0.95, 0.84, 5.7, 7.2, 8.3], "optB88-vdW": [-0.91, 0.65, 7.7, 8.9, 9.7], "RPBE": [-1.19, 0.41, 10.3, 11.0, 11.5], "bonds_at_the_saddle": "C–H 1.17 Å", "log10_prefactor": 14.6}, {"step": "2 OH* → H2O* + O*", "times": "3/2", "rev-vdW-DF2": [0.47, 0.47, 9.8, 10.8, 11.4], "r²SCAN+rVV10": [0.59, 0.59, 8.5, 9.7, 10.6], "optB88-vdW": [0.47, 0.47, 9.8, 10.8, 11.3], "RPBE": [0.35, 0.35, 10.9, 11.2, 11.5], "bonds_at_the_saddle": "O–H 1.22 Å, H–O 1.22 Å", "log10_prefactor": 14.9}, {"step": "H2O* → H2O(g)", "times": "3/2", "rev-vdW-DF2": [0.56, 0.56, 9.5, 10.3, 10.9], "r²SCAN+rVV10": [0.72, 0.72, 7.8, 9.0, 9.7], "optB88-vdW": [0.56, 0.56, 9.5, 10.3, 10.9], "RPBE": [0.14, 0.14, 13.0, 13.1, 13.1], "log10_prefactor": 15.3}, {"step": "C* + O* → CO*", "times": "14/3", "rev-vdW-DF2": [-0.7, 1.42, -2.4, 0.2, 2.1], "r²SCAN+rVV10": [-0.64, 1.54, -3.7, -0.9, 1.2], "optB88-vdW": [-0.81, 1.34, -1.6, 0.9, 2.7], "RPBE": [-1.04, 1.44, -2.6, 0.1, 2.0], "bonds_at_the_saddle": "C–O 2.00 Å", "log10_prefactor": 12.7}, {"step": "CO* + O* → CO2*", "times": "17/3", "values": "as above"}, {"step": "H* + O* → OH*", "times": "1/3", "rev-vdW-DF2": [-0.02, 0.82, 5.0, 6.5, 7.5], "r²SCAN+rVV10": [-0.02, 0.93, 3.8, 5.5, 6.7], "optB88-vdW": [-0.04, 0.86, 4.6, 6.1, 7.2], "RPBE": [-0.07, 0.84, 4.8, 6.2, 7.3], "bonds_at_the_saddle": "O–H 1.40 Å", "log10_prefactor": 13.6}]}, {"dose": "H2", "sum": "6 H2(g) + 6 O* → 6 H2O(g)", "steps": [{"step": "H2(g) → H2*", "times": "6", "rev-vdW-DF2": [-0.05, 0.0, 5.8, 5.7, 5.7], "r²SCAN+rVV10": [-0.07, 0.0, 5.8, 5.7, 5.7], "optB88-vdW": [-0.06, 0.0, 5.8, 5.7, 5.7], "RPBE": [0.03, 0.03, 5.8, 5.7, 5.7]}, {"step": "H2* → 2 H*, with no saddle by assumption", "times": "6", "note": "Many starts of H2* fell apart as they relaxed on the learned potential PET-MAD, so the simulation lets it split and rejoin with no saddle, beside any path that has one. DFT didn't test that.", "reaction_energy_eV": {"rev-vdW-DF2": -1.24, "r²SCAN+rVV10": -1.51, "optB88-vdW": -1.13, "RPBE": -1.04}}, {"step": "H* + O* → OH*", "times": "12", "values": "as above"}, {"step": "2 OH* → H2O* + O*", "times": "6", "values": "as above"}, {"step": "H2O* → H2O(g)", "times": "6", "values": "as above"}]}]}, "competing_reactions": {"fastest_steps_of_each_reactant_and_ligand": {"Ir(C2H4)2(acac)*": [{"step": "Ir(C2H4)2(acac)* → Ir(CH2CH)(C2H4)(acac)* + H*, with no saddle by assumption", "values": "as above"}, {"step": "Ir(C2H4)2(acac)* → Ir(C2H4)(acac)* + C2H4*", "values": "as above"}, {"step": "Ir(C2H4)2(acac)* → Ir(C2H4)2* + acac*", "note": "Its top is the highest of several saddles.", "rev-vdW-DF2": [-1.17, 0.28, 10.8, 11.3, 11.6], "r²SCAN+rVV10": [-1.24, 0.29, 10.7, 11.2, 11.5], "optB88-vdW": [-1.1, 0.28, 10.9, 11.3, 11.7], "RPBE": [-1.34, 0.21, 11.5, 11.9, 12.1], "bonds_at_the_saddle": "Ir–O 2.42 Å", "log10_prefactor": 13.7}, {"step": "Ir(C2H4)2(acac)* → Ir(C2H4)2(acac)(g)", "rev-vdW-DF2": [3.59, 3.59, -18.5, -11.7, -7.1], "r²SCAN+rVV10": [4.29, 4.29, -25.9, -17.9, -12.3], "optB88-vdW": [3.46, 3.46, -17.1, -10.6, -6.1], "RPBE": [0.67, 0.67, 12.6, 13.1, 13.1], "log10_prefactor": 19.8}], "H2*": [{"step": "H2* → 2 H*, with no saddle by assumption", "values": "as above"}, {"step": "H2* → H2(g)", "values": "as above"}], "C2H4*": [{"step": "C2H4* → CH2CH* + H*", "values": "as above"}, {"step": "C2H4* + O* → CH2CH* + OH*", "rev-vdW-DF2": [-0.43, 0.93, 3.7, 5.2, 6.3], "r²SCAN+rVV10": [-0.58, 0.89, 4.1, 5.5, 6.5], "optB88-vdW": [-0.28, 1.02, 2.7, 4.4, 5.6], "RPBE": [-0.28, 1.07, 2.2, 4.0, 5.2], "bonds_at_the_saddle": "C–H 1.38 Å, H–O 1.23 Å", "log10_prefactor": 13.4}, {"step": "C2H4* → 2 CH2*", "rev-vdW-DF2": [-0.02, 1.13, 1.7, 3.7, 5.1], "r²SCAN+rVV10": [-0.1, 1.11, 2.0, 3.9, 5.3], "optB88-vdW": [0.02, 1.21, 1.0, 3.1, 4.6], "RPBE": [0.04, 1.25, 0.5, 2.7, 4.2], "bonds_at_the_saddle": "C–C 1.98 Å", "log10_prefactor": 13.7}, {"step": "C2H4* → C2H4(g)", "rev-vdW-DF2": [1.68, 1.68, -0.7, 2.3, 4.4], "r²SCAN+rVV10": [1.92, 1.92, -3.2, 0.2, 2.6], "optB88-vdW": [1.63, 1.63, -0.1, 2.8, 4.8], "RPBE": [0.92, 0.92, 7.4, 9.0, 10.1], "log10_prefactor": 17.1}], "acac*": [{"step": "acac* → CH3C(CH)O* + CH3CO*", "values": "as above"}, {"step": "acac* → CH3C(O)CHC(CH2)O* + H*", "rev-vdW-DF2": [-0.56, 0.52, 7.8, 8.6, 9.1], "r²SCAN+rVV10": [-0.78, 0.38, 9.3, 9.8, 10.2], "optB88-vdW": [-0.48, 0.62, 6.8, 7.7, 8.4], "RPBE": [-0.16, 0.88, 4.0, 5.4, 6.4], "bonds_at_the_saddle": "C–H 1.34 Å", "log10_prefactor": 13.1}, {"step": "acac* + O* → CH3C(O)CHC(CH2)O* + OH*", "rev-vdW-DF2": [-0.58, 0.87, 4.3, 5.7, 6.7], "r²SCAN+rVV10": [-0.8, 0.94, 3.6, 5.1, 6.2], "optB88-vdW": [-0.51, 0.86, 4.4, 5.8, 6.8], "RPBE": [-0.23, 0.92, 3.8, 5.3, 6.3], "bonds_at_the_saddle": "C–H 1.40 Å, H–O 1.20 Å", "log10_prefactor": 13.4}]}, "the_precursor_alone": {"about": "One dose and purge of the precursor on the clean face at 400 °C, in rev-vdW-DF2's simulation.", "gases_given_off_less_taken_up_per_nm2": {"H2(g)": 8.4, "CO(g)": 1.9, "Ir(C2H4)2(acac)(g)": -1.4, "H2O(g)": 0.4, "C2H4(g)": 0.35, "C2H2(g)": 0.34, "CO2(g)": 0.26}, "left_on_each_nm2": {"C*": 4.3, "CHC*": 1.7, "C2*": 0.75}, "doubt": "For its gases to leave at 400 °C, the model's crowding has to weaken their binding: C2H2's by at least 1.2 eV. On a real face they may stay, or react in another way.", "one_of_its_routes": "Ir(C2H4)2(acac)(g) → Ir(s) + 2 CO(g) + 13/2 H2(g) + 2 CHC* + 3 C*", "steps": [{"step": "Ir(C2H4)2(acac)(g) → Ir(C2H4)2(acac)*", "values": "as above"}, {"step": "Ir(C2H4)2(acac)* → Ir(CH2CH)(C2H4)(acac)* + H*, with no saddle by assumption", "values": "as above"}, {"step": "Ir(CH2CH)(C2H4)(acac)* → Ir(CH2CH)(acac)* + C2H4*", "values": "as above"}, {"step": "Ir(CH2CH)(acac)* → Ir(acac)* + CH2CH*", "values": "as above"}, {"step": "Ir(acac)* → Ir(CH3C(O)CHC(CH2)O)* + H*", "values": "as above"}, {"step": "Ir(CH3C(O)CHC(CH2)O)* → Ir* + CH3C(O)CHC(CH2)O*", "values": "as above"}, {"step": "CH3C(O)CHC(CH2)O* → CH2C(O)CHC(CH2)O* + H*", "values": "as above"}, {"step": "CH2C(O)CHC(CH2)O* → CH2C(O)CHC(CH)O* + H*", "values": "as above"}, {"step": "CH2C(O)CHC(CH)O* → CHC(O)CHC(CH)O* + H*", "values": "as above"}, {"step": "CHC(O)CHC(CH)O* → CHC(O)CC(CH)O* + H*", "values": "as above"}, {"step": "CHC(O)CC(CH)O* → CHC(O)CCO* + CH*", "values": "as above"}, {"step": "CHC(O)CCO* → CHC(C)O* + CO*", "values": "as above"}, {"step": "CHC(C)O* → CCO* + CH*", "values": "as above"}, {"step": "C2H4* → CH2CH* + H*", "values": "as above"}, {"step": "CH2CH* → C2H2* + H*", "times": "2", "values": "as above"}, {"step": "CCO* → CO* + C*", "values": "as above"}, {"step": "C2H2* → CHC* + H*", "times": "2", "values": "as above"}, {"step": "CO* → CO(g)", "times": "2", "rev-vdW-DF2": [2.24, 2.24, -7.5, -3.5, -0.7], "r²SCAN+rVV10": [2.48, 2.48, -10.0, -5.6, -2.5], "optB88-vdW": [2.2, 2.2, -7.1, -3.2, -0.4], "RPBE": [1.87, 1.87, -3.6, -0.3, 2.0], "log10_prefactor": 16.2}, {"step": "CH* → C* + H*", "times": "2", "values": "as above"}, {"step": "2 H* → H2*, with no saddle by assumption", "times": "13/2", "values": "as above"}, {"step": "H2* → H2(g)", "times": "13/2", "values": "as above"}, {"step": "Ir* → Ir(s)", "values": "as above"}]}, "by_thermodynamics": {"about": "Each reactant's most favourable overall reaction by itself or with the film, whatever its rate, among the calculated solids and this network's gases, by rev-vdW-DF2's free energy at 300 °C.", "Ir(C2H4)2(acac)": {"reaction": "Ir(C2H4)2(acac)(g) → Ir(s) + 17/4 C(s) + CO2(g) + 15/4 CH4(g)", "electronic energy, and free energy at 200, 300 and 400 °C with each gas at 1 bar, in eV": {"rev-vdW-DF2": [-4.35, -6.82, -7.28, -7.73], "r²SCAN+rVV10": [-4.37, -6.84, -7.31, -7.76], "optB88-vdW": [-4.28, -6.75, -7.21, -7.66], "RPBE": [-4.21, -6.68, -7.14, -7.59]}, "agreement": "The functionals agree on the sign at 300 °C, where they differ by up to 0.17 eV, or 2% of its mean size."}, "O3": {"reaction": "3/2 Ir(s) + O3(g) → 3/2 IrO2(s)", "electronic energy, and free energy at 200, 300 and 400 °C with each gas at 1 bar, in eV": {"rev-vdW-DF2": [-5.52, -4.38, -4.16, -3.93], "r²SCAN+rVV10": [-6.27, -5.12, -4.9, -4.68], "optB88-vdW": [-5.96, -4.81, -4.59, -4.37], "RPBE": [-4.19, -3.04, -2.82, -2.6]}, "agreement": "The functionals agree on the sign at 300 °C, where they differ by up to 2.08 eV, or 51% of its mean size."}, "H2": "none"}, "decomposition_in_the_gas": {"method": "Single points in Gaussian bases in our DFT code, on PBE0-D3(BJ) structures, for the single steps that a search with the learned potential OrbMol-v2 found likeliest. Saddles have transition-state theory's rates, and bonds that break without one a ceiling, from rejoining at every collision. The rates are for 10 Pa of the vapour in 100 Pa of N2, and are forward ones alone, so less is lost where the products rejoin. Surfaces, chains and routes of several steps aren't counted, and can be far faster. Against 5 measured rates of silanes' and aluminium alkyls' eliminations at high pressure, the rates were off by a mean factor of 18.1 in ωB97M-V, 19.8 in PBE0-D3(BJ) and 86.0 in r²SCAN-D4. As free-energy barriers, in ωB97M-V, 8 differences between them of over 0.2 eV (0.68 on average) were 29% off, and 100% had the right sign. So ωB97M-V missed our pass mark (tenfold, with differences under 50% off and 85% right in sign). No transition metal's rate was checked, nor the slowing at low pressure. These rates aren't in the simulation.", "Ir(C2H4)2(acac)": {"no_result": "It isn't given here."}, "O3": {"fastest_at_400_°C": "O3 → O2 + O", "log10 of a ceiling on the calculated channels' forward rate per second at 200, 300 and 400 °C": {"ωB97M-V": [0.5, 1.8, 2.7], "PBE0-D3(BJ)": [0.5, 1.8, 2.7], "r²SCAN-D4": [-1.4, 0.2, 1.4], "ωB97M(2)": [0.3, 1.6, 2.5], "CCSD(T)": [-1.6, 0.1, 1.3]}}, "H2": {"fastest_at_400_°C": "H2 → 2 H", "log10 of a ceiling on the calculated channels' forward rate per second at 200, 300 and 400 °C": {"ωB97M-V": [-39.8, -31.6, -25.8], "PBE0-D3(BJ)": [-38.0, -30.1, -24.5], "r²SCAN-D4": [-39.4, -31.3, -25.6], "ωB97M(2)": [-39.8, -31.6, -25.8], "CCSD(T)": [-40.2, -31.9, -26.1]}}}}, "simulated_growth": {"about": "Simulated every 25 °C. Growth is the metal's atoms a nm² in the last cycle, and counts from 0.15. It's unlimited, as in chemical vapour deposition, if it's over 30 or if a dose of the precursor by itself still deposits over a quarter as much after 200 to 1,900 s of it, on the shared steps, which lack any traps or routes that this cycle's add. That deposit may then still be changing, by tenfold or more. What one reactant deposits otherwise is named at about that share, and etching is a net loss of the metal. Such rates assume an endless supply of gas. Self-limited growth needn't be saturated, since the cycle may clear the residues that stop a reactant by itself. A window is where growth is self-limited, the metal's share of the deposit is within 9 at.% of the film's, the precursor doesn't go on depositing with its residues, and no foreign solid is named. One is named only if it's favoured at the end of every dose (in unlimited growth, of the precursor's), among the elements and the incomplete set of compounds, nearly all binary, that were calculated. The face also has to hold over one atom a nm² of each of its foreign elements, even if only in whole ligands, so a solid may be favoured within a window too. Of several, the one that gains most for each of its atoms is named, though another may be more stable. Where the cycles swing, and no solid passes that test in all of them, one that passes it in over half of them is named. All four functionals put every checked deposition from a halide, a carbonyl or RuO4 too far uphill, by about half of its enthalpy's mean size, so a lack of growth, or etching, may be false even where they agree.", "doubt": "As the precursor lands, a ligand already lets go of much of its hold on the metal, so its binding includes that, and its first barriers aren't those of the whole molecule. Whether a search finds such a form is partly chance, and can make similar precursors' binding differ by over 2 eV. The precursor's carbon has no sink in the model's main runs, so any that stays shuts the face, and limits the growth by assumption. A lack of deposition by the precursor alone, or a window's upper end, is therefore no sign that it's stable. In the other limit, if its carbon can also become graphite with no barrier, which may be too easy, the precursor alone first goes on depositing at 175 °C in rev-vdW-DF2. Only bare C atoms and chains become graphite, so any other fragments can jam the face, and delay that by over 100 K. IrO2 or IrO3 leaves as fast as its vapour pressure in the model allows at 325 to 650 °C in rev-vdW-DF2; 500 to 650 °C in r²SCAN+rVV10; 350 to 650 °C in optB88-vdW. That rate is an upper bound, and the pressure can be several powers of ten off, so any etching, onset or end of growth there is unsure. At 100 °C in r²SCAN+rVV10 the cycles don't settle, but swing, and their mean is given. Such swings need the model's uniform layer, and may not be real. Up to 400 °C the film is etched as IrO3 in only some functionals (375 to 400 °C in rev-vdW-DF2; 400 °C in optB88-vdW; 50 to 400 °C in RPBE), so that may be their error. At 50 °C that gas's vapour pressure is about 1e-21 Pa in rev-vdW-DF2, 1e-30 Pa in r²SCAN+rVV10, 1e-22 Pa in optB88-vdW and 1e2 Pa in RPBE.", "rev-vdW-DF2": {"outcomes": {"50 to 75 °C": "self-limited growth, with solid C favoured", "100 to 350 °C": "self-limited growth", "375 to 650 °C": "etching"}, "°C": [100, 150, 200, 250, 300, 350, 400], "Ir in a cycle": [1.9, 1.6, 1.5, 1.5, 1.5, 1.1, -5.3], "Ir from the precursor alone, with no sink for its carbon": [0, 0, 0, 0, 0, 0, 0], "Ir from the precursor alone, if its residues can form solids, and its carbon graphite, with no barrier": [0, 0.046, 5.9, 26, 160, 2000, 14000], "C left in broken ligands by its first dose": [13, 13, 12, 10, 10, 10, 9.3]}, "r²SCAN+rVV10": {"outcomes": {"50 °C": "no growth of Ir", "75 °C": "no growth of Ir, with solid C favoured", "100 to 550 °C": "self-limited growth", "575 to 650 °C": "etching"}, "°C": [100, 150, 200, 250, 300, 350, 400], "Ir in a cycle": [0.41, 1.6, 1.6, 1.5, 1.5, 1.4, 1.4], "Ir from the precursor alone, with no sink for its carbon": [0, 0, 0, 0, 0, 0, 0], "Ir from the precursor alone, if its residues can form solids, and its carbon graphite, with no barrier": [0, 0.044, 0.81, 10, 25, 170, 2200], "where_the_layer_swings_from_cycle_to_cycle_so_that_the_last_ones'_mean_is_given": "100 °C", "C left in broken ligands by its first dose": [14, 14, 14, 12, 10, 10, 10], "at_75_°C_where_the_cycles_give_no_growth": {"left_on_each_nm2": {"H*": 14, "CHCHO*": 3.7, "C2H2*": 1.8, "IrO*": 0.22}, "most_limiting_step": "None was confirmed. Making H2O* → H2O(g) ten times faster both ways raises the growth a few cycles later from 0.13 to 0.25, the most of 48 tried that pile up no residue, but that gain fades. Over the last 20 of 200 more cycles the mean growth is 0.18 with that haste, and 0.13 without. No other step was followed so long."}}, "optB88-vdW": {"outcomes": {"50 °C": "no growth of Ir", "75 to 375 °C": "self-limited growth", "400 to 650 °C": "etching"}, "°C": [100, 150, 200, 250, 300, 350, 400], "Ir in a cycle": [1.7, 1.6, 1.6, 1.6, 1.6, 1.5, -0.52], "Ir from the precursor alone, with no sink for its carbon": [0, 0, 0, 0, 0, 0, 0], "Ir from the precursor alone, if its residues can form solids, and its carbon graphite, with no barrier": [0, 0.019, 5.1, 14, 26, 250, 2800], "still_changing_in_the_last_cycle": "50 °C", "earlier_cycles_that_did_grow_where_the_last_doesn't,_if_ten_or_more": {"50 °C": 12}, "C left in broken ligands by its first dose": [12, 12, 11, 11, 11, 11, 9.0], "at_50_°C_where_the_cycles_give_no_growth": {"left_on_each_nm2": {"H*": 13, "CHCHO*": 4.2, "C2H2*": 1.3, "CCO*": 0.33}}}, "RPBE": {"outcomes": {"50 to 650 °C": "etching"}, "°C": [100, 150, 200, 250, 300, 350, 400], "Ir in a cycle": [-1500, -16000000, -15000000, -14000000, -12000000, -11000000, -10000000], "Ir from the precursor alone, with no sink for its carbon": [0, 0, 0, 0, 0, 0, 0], "Ir from the precursor alone, if its residues can form solids, and its carbon graphite, with no barrier": [0, 0.02, 0.11, 0.076, 0.051, 0.039, 0.033], "C left in broken ligands by its first dose": [8.3, 7.5, 7.1, 6.2, 5.0, 3.8, 3.6]}, "rev-vdW-DF2, if every adsorbate crowds every other": {"50 to 150 °C": "self-limited growth, with solid C favoured", "175 to 350 °C": "self-limited growth", "375 to 650 °C": "etching"}}, "one_simulated_cycle": {"about": "Cycle 3 of rev-vdW-DF2's simulation at 225 °C, on each nm². Only the largest amounts are given.", "doses": [{"dose": "Ir(C2H4)2(acac)", "gases_given_off_less_taken_up": {"H2(g)": 8.9, "CO(g)": 1.7, "Ir(C2H4)2(acac)(g)": -1.5, "C2H4(g)": 0.33, "CO2(g)": 0.25, "H2O(g)": 0.12}, "left_after_its_purge": {"C*": 3.1, "CHC*": 2.7, "CCO*": 0.71, "CHCCH*": 0.34}}, {"dose": "O3", "gases_given_off_less_taken_up": {"O2(g)": 26000000, "O3(g)": -17000000, "CO2(g)": 11, "H2O(g)": 1.7}, "left_after_its_purge": {"O*": 13}}, {"dose": "H2", "gases_given_off_less_taken_up": {"H2(g)": -13, "H2O(g)": 13}, "left_after_its_purge": {}}]}, "simulated_window_up_to_400_°C": {"rev-vdW-DF2": "100 to 350 °C", "r²SCAN+rVV10": "100 to 400 °C", "optB88-vdW": "75 to 375 °C", "RPBE": "none", "agreement": "The functionals disagree on whether there is one.", "rev-vdW-DF2, if every adsorbate crowds every other": "175 to 350 °C", "rev-vdW-DF2, if the steps whose tops weren't found have no barrier": "100 to 350 °C", "what the precursor's own deposition leaves of each window if its carbon can also become graphite with no barrier": {"rev-vdW-DF2": "100 to 150 °C", "r²SCAN+rVV10": "100 to 175 °C", "optB88-vdW": "75 to 150 °C"}, "caveat": "Within rev-vdW-DF2's window, a long dose of the precursor by itself favours solid C. It might go on decomposing on that solid, which the model can't show, so a real window may end far lower.", "solids_within_a_cycle": "At 225 °C rev-vdW-DF2 favours solid C after Ir(C2H4)2(acac), by 1.11 eV an atom; and IrO2 after O3, by 0.49 eV an atom. The model keeps such atoms on top, for another dose to remove, so a real film may be less pure, or that solid.", "self-limited growth, without the window's other conditions": {"rev-vdW-DF2": "50 to 350 °C", "r²SCAN+rVV10": "100 to 400 °C", "optB88-vdW": "75 to 375 °C", "RPBE": "none"}}}